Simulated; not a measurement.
{"formula": "BaTe2F10", "space_group": "C2/c", "property": "quasiparticle band gap", "method": {"name": "G₀W₀ from r²SCAN, without phonons or spin–orbit coupling, but for the values that name the coupling", "program": "dft", "known_error": "In our tests on 11 crystals to which it gave over 7 eV, G₀W₀ from r²SCAN missed the measured band gap by 0.45 eV on average and by up to 0.9, and was too wide in all five oxides and too narrow in three of four fluorides."}, "notes": ["For the gap with spin–orbit coupling, each band edge is moved as the coupling moves it in r²SCAN.", "Excitons absorb light below this gap: in our calculations on halides by 0.1 eV in a network with a narrow gap, as in PbI₂, and by 0.5 to 2.3 eV where the gap is wide or the complexes are separate, as in NaCl, LiF and Cs₂TiBr₆.", "The DFT code gives the quasiparticle levels, and our own scripts extrapolate them in plane waves and k-points and interpolate them onto a denser mesh of k-points.", "Coordinates of k are in the reciprocal axes of the conventional cell."], "values": {"band_gap_eV": 8.54, "gap_type": "indirect", "valence_top_at": "near k = (0.11, 0.25, −0.06)", "conduction_bottom_at": "near k = (1, 0.36, 0)", "least_direct_gap_eV": 8.67, "least_direct_gap_at": "near k = (0.68, 0.35, −0.06)", "numerical_error_eV": 0.09, "quasiparticle_weight_at_valence_top": 0.82, "quasiparticle_weight_at_conduction_bottom": 0.85, "gap_between_the_same_states_in_r²SCAN_eV": 5.63, "gap_between_the_same_states_with_bare_exchange_eV": 14.5, "band_gap_with_spin_orbit_eV": 8.45, "least_direct_gap_with_spin_orbit_eV": 8.57}, "structure": {"cell": {"a": 17.112, "b": 4.816, "c": 9.992, "beta": 111.54}, "sites": [["Ba", "4e", 0, 0.04, 0.25], ["Te", "8f", 0.1606, 0.452, 0.5642], ["F", "8f", 0.061, 0.2538, 0.555], ["F", "8f", 0.0737, 0.4389, 0.8695], ["F", "8f", 0.1094, 0.2747, 0.1522], ["F", "8f", 0.1676, 0.0968, 0.4625], ["F", "8f", 0.2024, 0.2612, 0.7485]], "relaxed_in": "r²SCAN+rVV10", "starting_structure": "a calculated one from the Materials Project"}, "ground_state": {"method": "r²SCAN+rVV10", "program": "dft", "energy_above_hull_meV_per_atom": 0, "band_gap_eV": 5.6, "band_gap_with_spin_orbit_eV": 5.5, "magnetic_order": "none"}, "notes_on_the_results": {"notes": ["G₀W₀ starts from r²SCAN without rVV10, whose gap on this structure is 5.63 eV.", "On 16 k-points, with the screening and the empty bands cut off at 100 eV, G₀W₀'s gap is an unconverged 8.25 eV. Extrapolating the mesh, from 10 and 16 points, changes that by +0.02 eV. Extrapolating the basis, by runs with harder PAW files and cutoffs of up to 260 eV on a coarser mesh, and by a remainder that is fitted to higher cutoffs in small cells, changes it by +0.27 eV. An edge lies between the mesh's points, where the correction is interpolated. The numerical error is about ±0.09 eV, mostly from the basis.", "Leaving out phonons usually makes so wide a gap wider than the real one, but G₀W₀ itself can fall short here, and the two errors then partly cancel: against measured gaps with the phonons' narrowing removed, G₀W₀ from r²SCAN was 0.3 eV too narrow in MgO and 0.9 in LiF."]}, "run_times": {"this_property": ["G₀W₀@r²SCAN quasiparticle energies with their ground state, 3 runs (26 atoms): from 50 s (16 k-points, 982 bands, 100 eV screening cutoff) to 76 s (3 k-points, 1,955 bands, 165 eV screening cutoff) on 16 vCPUs (Intel Xeon), summing to 3.2 min.", "G₀W₀@r²SCAN quasiparticle energies with their ground state, 2 runs (26 atoms, 3 k-points): 39 s (982 bands, 100 eV screening cutoff) and 2.4 min (1,048 bands, 105 eV screening cutoff) on 4 vCPUs (Intel Xeon).", "G₀W₀@r²SCAN quasiparticle energies with their ground state (26 atoms, 3 k-points, 3,758 bands, 260 eV screening cutoff): 1.7 min on 60 vCPUs (Intel Xeon).", "r²SCAN+rVV10 single point with band energies, 2 runs (26 atoms, 30 k-points): 11 s (bands at 5 k-points) and 19 s (bands at 6 k-points) on 16 vCPUs (Intel Xeon).", "r²SCAN single point (26 atoms, 30 k-points): 13 s on 4 vCPUs (AMD EPYC).", "r²SCAN single point (26 atoms, 108 k-points): 18 s on 16 vCPUs (AMD EPYC).", "r²SCAN single point with band energies, 3 runs (26 atoms, 30 k-points): from 12 s (bands at 33 k-points) to 14 s (bands at 67 k-points) on 16 vCPUs (AMD EPYC), summing to 39 s.", "r²SCAN+SOC single point with band energies (26 atoms, 30 k-points, with a search for the band edges over many further k-points): 56 s on 16 vCPUs (Intel Xeon).", "r²SCAN single point with band energies (26 atoms, 30 k-points, bands at 5 k-points): 35 s on 4 vCPUs (Intel Xeon).", "Together these used 3.4 vCPU-hours."]}}